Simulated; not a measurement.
{"formula": "SrC2O2N2", "space_group": "R3c", "property": "point defect", "of": {"defect": "interstitial H"}, "method": {"name": "r²SCAN supercell at one k-point, searched from several starting structures in PBEsol, corrected for its size, and set against HSE06's band edges", "program": "VASP 6.6.1, with our DFT code for the band edges and the permittivity, and pydefect 0.10.1 for the correction", "known_error": "Hydrogen's levels were 0.07 eV from measured ones on average in eight semiconductors, though in wide gaps it came out deep where a shallow state is also seen; formation energies were 0.5 eV off for Schottky and Frenkel pairs, nearly all in halides, and a like calculation of neutral oxygen vacancies was 0.8 eV off."}, "notes": ["Charges from +1 to −1 were calculated, in a supercell of 84 atoms whose images lie 10.8 Å apart. There, at one mean-value k-point, away from Γ, VASP relaxed 13 defect structures with PBEsol, and then, with r²SCAN, the best at each charge that the defect held. A relaxation stops, often at its first step in the second functional, once it is predicted to gain under 4 meV more in the first or 8 meV in the second, and that gain is counted. One that runs out of steps may have up to 50 meV left. The size correction (after Kumagai and Oba) uses a static permittivity of 8.8 to 8.9 by axis.", "Only its likeliest places were calculated, so a lower one may have been missed. Only the nearest neighbours are listed, so longer bonds may be left out. HSE06 often makes so wide a gap too narrow, by a few tenths of an eV or, in the widest, by over 2 eV, so levels may lie further from one edge or both than is given, and one just inside the true gap may be missed. The edges' error also passes into the formation energies of charged states, and of those with a shallow or localised carrier.", "The remaining notes are on the crystal's structure and ground state.", "The gap in r²SCAN is typically 20 to 30% too narrow, by our tests."], "structure": {"cell": {"a": 11.914, "c": 12.56}, "sites": [["Sr", "18b", 0.0049, 0.3573, 0], ["C", "18b", 0.1204, 0.022, 0.1416], ["C", "18b", 0.1263, 0.0423, 0.8811], ["O", "18b", 0.141, 0.4278, 0.8132], ["O", "18b", 0.1704, 0.4175, 0.5421], ["N", "18b", 0.023, 0.1247, 0.6405], ["N", "18b", 0.0442, 0.1306, 0.3827]], "relaxed_in": "r²SCAN", "starting_structure": "a measured one from the Crystallography Open Database"}, "values": {"host_band_gap_eV": 5.38, "stable_charges": [1, -1], "transition_levels": [{"charges": "+1/-1", "above_valence_band_eV": 3.37, "below_conduction_band_eV": 2.01}], "formation_energy_with_fermi_level_at_valence_band_top_eV": {"+1": -1.49, "0": 2.61, "-1": 5.24}, "formation_energy_with_fermi_level_in_mid_gap_eV": 1.2, "growth_for_these_energies": {"favours_the_defect": "most", "chemical_potentials_from_elements_at_0_K_eV": {"H": -0.71}, "in_equilibrium_with": ["H₂ gas at 1000 K and 1 bar"]}}, "ground_state": {"method": "r²SCAN", "program": "our DFT code", "energy_above_hull_meV_per_atom": 0, "magnetic_order": "none"}, "notes_on_the_results": {"notes": ["Aligned by the mean electrostatic potential, HSE06's valence-band top lies 0.54 eV below r²SCAN's, and its conduction-band bottom 0.39 eV above r²SCAN's, whose gap is 4.45 eV with the supercell's settings. Unless it is said below, a deep level stays put while those edges move, so its depth changes by that edge's shift.", "The level (+1/−1) takes more than one electron at once (negative U), and there the charge 0 lies 0.74 eV higher.", "At a charge of +1, it has 1 N at 1.02 Å. At a charge of −1, it has 1 C at 1.11 Å.", "H₂ is taken as no richer than at 1000 K and 1 bar, and all else is at 0 K. Steam and hydrogen's other gaseous compounds are counted only as solids at 0 K, so in a crystal that hydrogen reduces easily the true formation energy is higher. With the Fermi level less than 1.49 eV above the valence-band top, or less than 0.14 eV below the conduction-band bottom, its energy is below zero, so it would form until it had pushed the Fermi level back."]}, "run_times": {"this_property": ["Our DFT code, r²SCAN single point (42 atoms, 3×3×3 k-mesh): 23 s on 4 vCPUs (Intel Xeon 6975P-C).", "Our DFT code, HSE06 single point with band energies (42 atoms, 3×3×3 k-mesh, bands at 1 k-point): 2.4 min on 16 vCPUs (AMD EPYC).", "Our DFT code, r²SCAN single point with band energies (42 atoms, 54 k-points, bands at 4 k-points): 15 s on 16 vCPUs (AMD EPYC).", "Our DFT code, r²SCAN DFPT Γ-point phonons, permittivity and Born charges with their ground state (42 atoms, 3×3×3 k-mesh, further k-points of its own for the field's response): 3.0 min on 16 vCPUs (AMD EPYC).", "pydefect, finite-size charge corrections, 13 runs: 2 to 3 s each on 4 vCPUs, summing to 28 s.", "Its runs, timed or not, include those on the perfect crystal, and any on an element, but not those behind its hull of competing phases."]}}